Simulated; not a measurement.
{"formula": "Rb2TiAt6", "space_group": "Fm-3m", "property": "effective masses", "method": {"name": "r²SCAN+rVV10 without spin–orbit coupling or phonons, as the bare bands' conductivity masses, averaged over each edge's carriers at 300 K", "program": "The DFT code and BoltzTraP2 26.3.1", "known_error": "Without spin–orbit coupling, masses in compounds of Tl, Pb, Bi, Po or At can be far off, and in our tests on two lead chalcogenides were about four times the measured ones or more."}, "notes": ["The distance to the next band is the least at one k-point, among the states within 0.1 eV of the edge.", "Spin–orbit coupling on its heavy atoms can change the masses markedly.", "Spin–orbit coupling splits a degenerate valence top, and in our tests on nine cubic crystals made the holes' density-of-states mass 1.8 times lighter.", "The remaining notes are on the crystal's structure and ground state.", "Nearly all the compounds of At from which the hull is built are copies of like elements' compounds, so a missing competing phase is likelier than usual.", "Spin–orbit coupling, left out unless a result names it, is strong in At. In our r²SCAN tests it raised four astatides' formation energies by 0.2 eV per At atom, lowered KAtF₄'s by as much, and narrowed the astatides' gaps by up to 0.9 eV.", "The ground state's two gaps alone don't show whether spin–orbit coupling has inverted the bands.", "With spin–orbit coupling a gap in r²SCAN+rVV10 is usually too narrow, unless the bands are inverted, so it needn't be nearer the real one than the gap without."], "caution": "The crystal's structure or ground state is in some doubt; see the notes after the results.", "values": {"electron_mass_mₑ": 1.7, "electron_density_of_states_mass_mₑ": 5.8, "effective_density_of_conduction_states_at_300_K_per_cm3": 3.5e+20, "conduction_bottom_at": "X", "distance_to_the_next_conduction_band_eV": 0.0, "hole_mass_mₑ": 0.85, "hole_density_of_states_mass_mₑ": 3.4, "effective_density_of_valence_states_at_300_K_per_cm3": 1.6e+20, "valence_top_at": "Γ", "distance_to_the_next_valence_band_eV": 0.0}, "structure": {"cell": {"a": 11.584}, "sites": [["Rb", "8c", 0.25, 0.25, 0.25], ["Ti", "4a", 0, 0, 0], ["At", "24e", 0.2464, 0, 0]], "relaxed_in": "r²SCAN+rVV10", "starting_structure": "a guess, made by putting other elements into another crystal's structure, with its cell estimated from like compounds, by learned potentials and a fit to DFT's volumes"}, "ground_state": {"method": "r²SCAN+rVV10", "program": "dft", "energy_above_hull_meV_per_atom": 0, "magnetic_order": "none"}, "notes_on_the_results": {"notes": ["Three bands meet at the valence top, to within 5 meV.", "The remaining notes are on the crystal's structure and ground state.", "At its size, the gap in r²SCAN+rVV10 is typically 20 to 40% too narrow, by our tests, and can be under half the real one."]}, "run_times": {"this_property": ["r²SCAN+rVV10 single point with band energies, 2 runs (9 atoms, 4×4×4 k-mesh): 74 s (bands at 31 k-points) and 78 s (bands at 10 k-points) on 4 vCPUs (Intel Xeon).", "r²SCAN+rVV10 single point with band energies, 4 runs (9 atoms, 4×4×4 k-mesh): from 21 s (bands at 61 k-points) to 83 s (bands at 320 k-points) on 16 vCPUs (Intel Xeon), summing to 3.3 min.", "BoltzTraP2, band interpolation and Boltzmann transport (9 atoms, 9 bands, 255 irreducible k-points): 8 s on 4 vCPUs (Intel Xeon).", "Together these used 64 vCPU-minutes."]}}